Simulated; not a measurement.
{"formula": "SeS", "space_group": "C2", "property": "spontaneous polarisation and its reversal", "method": {"name": "r²SCAN+rVV10, with a search for a non-polar structure from which the Berry phase could be followed, at 0 K", "program": "The DFT code, with our own scripts for that search", "known_error": "In our tests on eight crystals a second program repeated the reference's energy within about 4 meV per atom, but those references all had sound paths to their crystals, and lay less than 200 meV per atom above them."}, "notes": ["The reference was relaxed with its symmetry held, and is given with its own axes, origin and order of sites.", "The search went on to far references, which take a large shear, or a shift of over 1.2 Å for some atom or 0.56 Å as a root mean square.", "Of six far references that were found, DFT was given only the two that a learned potential, PET-OMat, chose after relaxing each itself. No value here is the potential's.", "References were sought only in the crystal's primitive cell. An antipolar order that needs a larger cell wasn't tried, and could lie far lower, even below the crystal.", "The remaining notes are on the crystal's structure and ground state.", "The gap in r²SCAN+rVV10 is typically 20 to 30% too narrow, by our tests."], "caution": "Some of these results are doubtful; see the notes after them.", "structure": {"cell": {"a": 8.059, "b": 5.379, "c": 5.013, "beta": 89.93}, "sites": [["Se", "4c", 0.1086, 0, 0.1683], ["S", "4c", 0.0966, 0.3586, 0.3541]], "relaxed_in": "r²SCAN+rVV10", "starting_structure": "a calculated one from the Alexandria database"}, "values": {"spontaneous_polarisation_μC_per_cm2": null, "switching_barrier_upper_bound_meV_per_atom": null, "polar_well_depth_upper_bound_meV_per_atom": null, "ideal_switching_field_upper_bound_MV_per_cm": null, "reference_energy_above_the_crystal_meV_per_atom": 193, "reference_structure": {"space_group": "C2/m", "cell": {"a": 9.385, "b": 4.86, "c": 3.931, "beta": 90.14}, "sites": [["Se", "4i", 0.1072, 0, 0.3447], ["S", "4i", 0.4047, 0, 0.8654]]}}, "ground_state": {"method": "r²SCAN+rVV10", "program": "dft", "energy_above_hull_meV_per_atom": 56, "magnetic_order": "none"}, "notes_on_the_results": {"notes": ["No polarisation or barrier is given. The reference is a non-polar structure halfway to the reversed crystal, but it has no gap, or one under 0.15 eV, in r²SCAN+rVV10 (whose gaps are usually too narrow). Each atom is taken straight to a nearby place of its kind in the reversed copy, so routes on which a group turns far, and most on which layers slide, aren't tried.", "With no path to it, a reference this high says little of how firmly the crystal is polar, and no depth is given for the polar well.", "A far one, in space group Imma, lies 205 meV per atom above the crystal. It gives no polarisation, since it has no gap, or one under 0.15 eV, in r²SCAN+rVV10 (whose gaps are usually too narrow).", "A far one, in space group Cmcm, lies 304 meV per atom above the crystal. It gives no polarisation, since it has no gap, or one under 0.15 eV, in r²SCAN+rVV10 (whose gaps are usually too narrow).", "The remaining notes are on the crystal's structure and ground state.", "The crystal's relaxation moved far from the starting structure.", "Another structure of this formula, one built by analogy with a form of TeSe, in space group P1, lies 13 meV per atom below the crystal."]}, "run_times": {"this_property": ["r²SCAN+rVV10 relaxation, 6 runs (4 atoms): from 21 s (72 k-points, 15 steps) to 39 s (448 k-points, 12 steps) on 4 vCPUs (Intel Xeon), summing to 2.8 min.", "r²SCAN+rVV10 relaxation, 4 runs (4 atoms): from 8 s (400 k-points, 10 steps) to 54 s (2,560 k-points, 11 steps) on 16 vCPUs (Intel Xeon), summing to 1.9 min.", "The learned potential PET-OMat, screening of polarisation-switching paths (4 atoms, 6 paths): 15 s on 4 vCPUs (Intel Xeon).", "Together these used 43 vCPU-minutes."]}}